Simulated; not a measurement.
{"formula": "YAuSnS3", "space_group": "Pnma", "property": "relaxed structure and formation energy", "method": {"name": "r²SCAN", "program": "dft", "known_error": "On compounds other than oxides and halides in our tests, it missed measured formation enthalpies by 0.06 eV per atom and volumes by 1.6% on average. Its competing phases and elements may have used one too. Put on one zero, their energies agreed within 0.13 meV per atom in nine of ten, but about one magnetic run in fifty ended in another state."}, "notes": ["A learned potential took the relaxation's first steps, and DFT finished it. No distortion of lower symmetry was looked for, except any that an order of spins or orbitals brings, so the crystal may be unstable against one.", "The values with spin–orbit coupling rest on a further run, with no atom moved. All the others leave it out.", "The hull is built from a list of measured and predicted phases of these elements, in the same method. Most of those were relaxed by a learned potential and then loosely by DFT, which in a few left the potential's cell as it was.", "In our tests the cohesive energies of 22 transition metals missed by 0.4 eV per atom on average, and a compound carries its elements' errors in proportion.", "A label such as S1 counts that element's sites, in the structure's order.", "Our list of phases has no other structure of this formula, so none was compared."], "caution": "Some of these results are doubtful; see the notes after them.", "structure": {"cell": {"a": 9.997, "b": 4.004, "c": 14.444}, "sites": [["Y", "4c", 0.1718, 0.25, 0.0367], ["Au", "4c", 0.1976, 0.25, 0.3521], ["Sn", "4c", 0.0167, 0.25, 0.7068], ["S", "4c", 0.1522, 0.25, 0.5086], ["S", "4c", 0.3033, 0.25, 0.2096], ["S", "4c", 0.4935, 0.25, 0.6088]], "relaxed_in": "r²SCAN", "before_relaxation": {"source": "a calculated one from the Open Quantum Materials Database", "space_group": "Pnma", "cell": {"a": 10.06, "b": 4.033, "c": 14.501}, "sites": [["Y", "4c", 0.1703, 0.25, 0.0354], ["Au", "4c", 0.2006, 0.25, 0.3516], ["Sn", "4c", 0.0157, 0.25, 0.7057], ["S", "4c", 0.1537, 0.25, 0.5084], ["S", "4c", 0.3037, 0.25, 0.2076], ["S", "4c", 0.4921, 0.25, 0.6084]]}}, "values": {"formation_energy_eV_per_atom": -1.182, "energy_above_hull_meV_per_atom": 26, "cohesive_energy_eV_per_atom": 4.46, "band_gap_eV": 0.59, "gap_is_direct": false, "least_direct_gap_eV": 1.33, "density_g_per_cm3": 5.75, "volume_Å3_per_atom": 24.09, "magnetic_order": "none", "formation_energy_with_spin_orbit_eV_per_atom": -1.176, "band_gap_with_spin_orbit_eV": 0.55, "least_direct_gap_with_spin_orbit_eV": 1.3, "dimensions_of_bonding": 3, "is_polar": false, "nearest_neighbours_Å": {"Au–S": 2.31, "Sn–S": 2.67, "Y–S": 2.7}, "neighbours": {"Y": "6 S at 2.70 to 2.82 Å [YS₆ octahedron, angles 80 to 108°]", "Au": "2 S at 2.31 Å (164° apart) and 2 Sn at 3.05 Å", "Sn": "4 S (1 at 2.67, 2 at 2.69 and 1 at 3.17 Å) and 2 Au at 3.05 Å [SnS₄, all to one side, with angles of 74, 92, 96 and 160°]", "S1": "1 Au at 2.31 Å, 2 Y at 2.70 Å and 1 Sn at 3.17 Å", "S2": "1 Au at 2.31 Å, 2 Sn at 2.69 Å and 1 Y at 2.82 Å", "S3": "1 Sn at 2.67 Å and 3 Y (1 at 2.76 and 2 at 2.80 Å)"}, "shortest_distances_of_other_pairs_Å": {"Y–Au": 3.58}, "lowest_mixture_of_other_formulas": [{"formula": "Sn2S3", "space_group": "Pnma", "share_of_atoms": 0.417, "formation_energy_eV_per_atom": -0.491, "structure_is_from": "the Materials Project"}, {"formula": "Y2S3", "space_group": "Ia-3", "share_of_atoms": 0.417, "formation_energy_eV_per_atom": -2.408, "structure_is_by_analogy": true}, {"formula": "Au", "share_of_atoms": 0.167}], "energy_above_that_mixture_meV_per_atom": 26}, "notes_on_the_results": {"notes": ["With a gap as narrow as this crystal's, r²SCAN can put the wrong valley lowest, as it does in Ge.", "Through its 6 S, Y shares edges with 4 Y and 2 Sn, and corners with 3 Sn. Through its 4 S, Sn shares edges with 2 Y, and corners with 3 Y and 2 Sn (Sn–S–Sn 96°). That count leaves out Au.", "The formation energy is relative to hcp Y (ferromagnetic in r²SCAN, unlike the real metal; the moments lower that metal by about 40 meV per Y atom), fcc Au, grey Sn and orthorhombic S₈.", "The Y₂S₃ in the mixture lies 9 meV per atom below a measured form, which is in space group P2_1/m (COD 4030479).", "No moments survive from a start with parallel spins.", "The band gap is indirect, from Γ to a point near k = (0, 0.45, 0). The least direct gap lies at Γ. Here k is in the reciprocal axes of the conventional cell.", "At its size, the gap in r²SCAN is typically 20 to 40% too narrow, by our tests, and can be under half the real one."]}, "run_times": {"relaxation_and_ground_state": ["The learned potential PET-MAD, first guess at the structure, which DFT may not use (24 atoms): 10 s on 4 vCPUs (Intel Xeon).", "r²SCAN single point, 2 runs (24 atoms, 20 k-points): 20 s and 40 s (spin-polarised) on 4 vCPUs (AMD EPYC).", "r²SCAN single point, 2 runs (24 atoms): 8 s (72 k-points) and 16 s (96 k-points) on 16 vCPUs (AMD EPYC).", "r²SCAN relaxation (24 atoms, 36 k-points, 7 steps): 24 s on 16 vCPUs (AMD EPYC).", "r²SCAN single point with band energies, 2 runs (24 atoms, 48 k-points): 13 s (bands at 18 k-points) and 27 s (bands at 78 k-points) on 16 vCPUs (AMD EPYC).", "r²SCAN+SOC single point with band energies (24 atoms, 20 k-points, bands at 14 k-points): 39 s on 16 vCPUs (AMD EPYC).", "Together these used 39 vCPU-minutes."]}}